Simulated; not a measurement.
{"formula": "InS", "space_group": "Pnnm", "property": "point defect", "of": {"defect": "In vacancy"}, "method": {"name": "r²SCAN supercell at one k-point, searched from several starting structures in PBEsol, corrected for its size, and set against HSE06's band edges", "program": "VASP 6.6.1, with our DFT code for the band edges and the permittivity, and pydefect 0.10.1 for the correction", "known_error": "This sort of defect wasn't checked systematically, but donors' levels deeper than 0.1 eV were 0.4 eV from measured ones on average, and anion vacancies' 0.6 eV; formation energies were 0.5 eV off for Schottky and Frenkel pairs, nearly all in halides, and a like calculation of neutral oxygen vacancies was 0.8 eV off."}, "notes": ["Charges from +3 to −3 were calculated, in a supercell of 48 atoms whose images lie 10.2 Å apart. There, at one mean-value k-point, away from Γ, VASP relaxed 20 defect structures with PBEsol, and then, with r²SCAN, the best at each charge that the defect held. A relaxation stops, often at its first step in the second functional, once it is predicted to gain under 4 meV more in the first or 8 meV in the second, and that gain is counted. One that runs out of steps may have up to 50 meV left. The size correction (after Kumagai and Oba) uses a static permittivity of 12.7 to 15.5 by axis.", "Only the nearest neighbours are listed, so longer bonds may be left out.", "The remaining notes are on the crystal's structure and ground state.", "The gap in r²SCAN is typically 20 to 30% too narrow, by our tests."], "caution": "Some of these results are doubtful; see the notes after them.", "structure": {"cell": {"a": 4.703, "b": 10.658, "c": 3.964}, "sites": [["In", "4g", 0.124, 0.1194, 0], ["S", "4g", 0.0417, 0.6552, 0]], "relaxed_in": "r²SCAN", "starting_structure": "a measured one from the Crystallography Open Database"}, "values": {"stable_charges": null, "transition_levels": null, "formation_energy_with_fermi_level_at_valence_band_top_eV": null, "formation_energy_with_fermi_level_in_mid_gap_eV": null}, "ground_state": {"method": "r²SCAN", "program": "our DFT code", "energy_above_hull_meV_per_atom": 0, "magnetic_order": "none"}, "notes_on_the_results": {"notes": ["The band edges are HSE06's, by our DFT code, 2.2 eV apart. Aligned by the mean electrostatic potential, HSE06's valence-band top lies 0.28 eV below r²SCAN's, and its conduction-band bottom 0.13 eV above r²SCAN's, whose gap is 1.79 eV with the supercell's settings. Unless it is said below, a deep level stays put while those edges move, so its depth changes by that edge's shift.", "The defect's levels aren't settled, since at a charge of +3 the whole cell rearranged. Started from the same rearrangement, the perfect supercell gains nothing that matters in PBEsol, so the rearrangement is the defect's own, and reaches too far for this cell.", "The study goes on without counting those runs of the defect, so none of the numbers below is settled. That leaves no calculated state at a charge of +3, though one there may be stable. It may lie far lower, so any formation energy below may be far too high, and any charge beyond those that were calculated is a guess. As the Fermi level rises through the gap, the defect's charge goes from +1 to −1, then −2, then −3. (+1/−1) lies 0.73 eV above the valence-band top and 1.47 eV below the conduction-band bottom. It takes more than one electron at once, but there the charge 0 lies 0.05 eV higher with its hole self-trapped (and its self-interaction taken out), so near that a negative U isn't shown. (−1/−2) lies 1.26 eV above the valence-band top and 0.94 eV below the conduction-band bottom. (−2/−3) lies 1.58 eV above the valence-band top and 0.62 eV below the conduction-band bottom.", "At a charge of +1, one S atom nearby moves 1.3 Å towards the site, and then has 1 S at 2.10 Å. At a charge of −1, its 3 nearest S (at first 2.53 to 2.56 Å away) move by up to 0.2 Å outwards and 0.2 Å inwards, and its nearest In (at first 2.80 Å away) moves about 0.7 Å outwards. At a charge of −2, with one unpaired electron and 52% of the atoms' spin on one In, its 3 nearest S (at first 2.53 to 2.56 Å away) move by up to 0.2 Å outwards and 0.2 Å inwards, and its nearest In (at first 2.80 Å away) moves by under 0.05 Å on average. At a charge of −3, its 3 nearest S (at first 2.53 to 2.56 Å away) move by up to 0.3 Å outwards and 0.2 Å inwards, and its nearest In (at first 2.80 Å away) moves about 0.6 Å inwards.", "Formation energy, not settled: 2.95 eV with the Fermi level in mid-gap (2.60 eV at the valence-band top and 0.29 eV at the conduction-band bottom), under the conditions of growth that favour the defect most, with a chemical potential, counted from the element at 0 K, of −0.38 eV for In, in equilibrium with solid In₂S₃ from the Materials Project. Under the conditions that favour it least, it costs 0.38 eV more.", "At a charge of −2 the defect can capture a hole from the valence-band top, which frees 1.26 eV. Its luminescence isn't settled, since its levels aren't, so these numbers are only for information. The atoms then move, by 8.6 amu^½ Å in mass-weighted distance, and give 0.54 eV to phonons, so the emission peaks at 0.71 eV. Of that relaxation, 0.07 eV is the correction for the cell's size, mostly for the ions' polarisation beyond it. The motion and its forces are only those within the cell. By the forces that set off that motion, the phonons' mean energy is 15 meV, and so the Huang–Rhys factor is 36. That makes the band 0.21 eV wide at half its height in the cold, and 0.40 eV at 300 K. The two states' parabolas cross 0.23 eV up, which is the classical barrier to capture without light. Any error in HSE06's gap passes into these energies.", "At a charge of +3 at least one starting structure didn't settle, or rearranged the whole cell, and is left out.", "These further numbers aren't settled. A state at a charge of +3 isn't counted, since the whole cell rearranged. If it is counted, then by r²SCAN's own states, at +3, +1, 0, −1, −2 and −3, without the trapped one, (+3/+1) lies 0.04 eV above the valence-band top.", "Another form of this crystal is 5 meV per atom lower, so this one may be unstable to a distortion that this supercell can't hold.", "The remaining notes are on the crystal's structure and ground state.", "Its volume ends 7% larger than in the measured structure from which it began, which is beyond the usual error."]}, "run_times": {"this_property": ["Our DFT code, r²SCAN single point (8 atoms, 48 k-points): 4 s on 4 vCPUs (AMD EPYC).", "Our DFT code, HSE06 single point with band energies (8 atoms, 64 k-points, bands at 6 k-points): 62 s on 16 vCPUs (AMD EPYC).", "Our DFT code, r²SCAN single point with band energies (8 atoms, 96 k-points, bands at 4 k-points): 6 s on 4 vCPUs (AMD EPYC).", "Our DFT code, r²SCAN DFPT Γ-point phonons, permittivity and Born charges with their ground state (8 atoms, 80 k-points, further k-points of its own for the field's response): 22 s on 16 vCPUs (AMD EPYC).", "pydefect, finite-size charge corrections, 36 runs: 2 to 4 s each on 4 vCPUs (AMD EPYC), summing to 83 s.", "Its runs, timed or not, include those on the perfect crystal, and any on an element, but not those behind its hull of competing phases."]}}